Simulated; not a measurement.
{"formula": "MoO(PO4)", "space_group": "P4/n", "property": "band gap", "method": {"name": "HSE06, without phonons or spin–orbit coupling", "program": "dft", "known_error": "In our one test on a magnet of a 4d or 5d metal HSE06's gap was about 2 eV wider than the measured one, and in 44 magnetic insulators of 3d metals it missed by 0.7 eV on average."}, "notes": ["The least direct gap is taken within one spin.", "HSE06's band edges were sought on its k-mesh, at points where the ground state's bands lie at or near their edges, and where its own levels pointed to a narrower gap. So a place that symmetry doesn't fix is usually taken from those bands, and is only rough.", "Excitations within a partly filled d shell can absorb light far below this gap.", "An atomic sphere holds only a third to three quarters of a 4d or 5d ion's spin.", "Coordinates of k are in the reciprocal axes of the conventional cell.", "The remaining notes are on the crystal's structure and ground state.", "r²SCAN+U+rVV10 can choose the wrong magnetic order, or give one to a crystal that really has none.", "A U can give moments to a compound with one d electron that really has none, as it does the metal SrVO₃, and VO₂, whose ions really pair."], "caution": "Some of these results are doubtful; see the notes after them.", "structure": {"origin_choice": 2, "cell": {"a": 6.181, "c": 4.16}, "sites": [["Mo", "2c", 0.25, 0.25, 0.3081], ["P", "2a", 0.25, 0.75, 0], ["O", "2c", 0.25, 0.25, 0.713], ["O", "8g", 0.0578, 0.6863, 0.7879]], "relaxed_in": "r²SCAN+U+rVV10 (U = 2.7 eV on Mo)", "starting_structure": "a calculated one from the Materials Project"}, "values": {"band_gap_eV": 2.59, "gap_type": "indirect", "valence_top_at": "near k = (0.17, 0.17, 0.5)", "conduction_bottom_at": "M", "least_direct_gap_eV": 2.76, "least_direct_gap_at": "near k = (0.43, 0.06, 0)", "sizes_of_the_largest_moments_within_atomic_spheres_μB": {"Mo": 0.42}}, "ground_state": {"method": "r²SCAN+U+rVV10", "program": "dft", "energy_above_hull_meV_per_atom": 0, "band_gap_eV": 2.05, "magnetic_order": "ferromagnetic", "kind_of_order_is_decided_in_this_method": false}, "notes_on_the_results": {"notes": ["Both edges belong to the majority spin.", "HSE06 can hold up moments and open a false gap in a compound of a 4d or 5d metal that is really a metal, as many ruthenates and molybdates are.", "The remaining notes are on the crystal's structure and ground state.", "One compound that might be among its lowest competing phases, Mo₂O(PO₄)(P₂O₇) (from the Materials Project, space group Pbcm, with 68 atoms in its primitive cell), went uncalculated, so the energy above the hull may be too low.", "The magnetic order is undecided, since the lowest states are too close to rank with confidence.", "The gap depends on the order: in r²SCAN+U+rVV10 and on the same k-points, another state, with opposed spins and no net moment, has a gap that is 0.25 eV wider.", "The gap in r²SCAN+U+rVV10 may be too narrow, but a U on Mo or W can also open a gap in a crystal that is really a metal."]}, "run_times": {"this_property": ["HSE06 single point with band energies (14 atoms, 54 k-points, bands at 4 k-points, spin-polarised): 57 s on 16 vCPUs (AMD EPYC)."]}}